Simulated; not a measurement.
{"formula": "Ac(OH)2I", "space_group": "P2_1/m", "property": "refractive index and optical absorption", "method": {"name": "r²SCAN+rVV10 by independent particles, moved to HSE06's gap, without excitons, local fields, phonons or spin–orbit coupling", "program": "dft", "known_error": "In our tests on 54 crystals with direct gaps over 1.2 eV, it missed the refractive index measured below the gap by 3% on average, while Abbe numbers were about a quarter too high, and absorption near the edge was often only half the measured."}, "notes": ["If p, d or f levels of I form a band edge, spin–orbit coupling mixes them, which can brighten a weak or forbidden transition, though not one that parity forbids, and can shrink the spread between polarisations.", "The remaining notes are on the crystal's structure and ground state.", "The gap in r²SCAN+rVV10 is typically 20 to 30% too narrow, by our tests.", "With spin–orbit coupling a gap in r²SCAN+rVV10 is usually too narrow, so it needn't be nearer the real one than the gap without."], "caution": "Some of these results are doubtful; see the notes after them.", "structure": {"cell": {"a": 6.69, "b": 4.247, "c": 7.745, "beta": 114.56}, "sites": [["Ac", "2e", 0.1906, 0.25, 0.3848], ["O", "2e", 0.0687, 0.25, 0.6536], ["O", "2e", 0.604, 0.25, 0.4329], ["H", "2e", 0.1865, 0.25, 0.7801], ["H", "2e", 0.5957, 0.25, 0.305], ["I", "2e", 0.7189, 0.25, 0.9383]], "relaxed_in": "r²SCAN+rVV10", "starting_structure": "a guess, made by putting other elements into a structure that a learned potential had relaxed, and scaling its cell"}, "values": {"refractive_index_at_long_wavelengths": 1.98, "electronic_permittivity": 3.9, "refractive_index_at_589_nm": 2.02, "refractive_index_at_589_nm_by_polarisation": {"nearly perpendicular to the bc plane": 2.0, "along b": 2.01, "at 9° from c": 2.05}, "birefringence_at_long_wavelengths": 0.045, "birefringence_at_589_nm": 0.045, "abbe_number": 32, "onset_of_direct_absorption_at_1_per_μm_eV": 5.02, "onset_above_band_gap_eV": 0.27, "onset_of_direct_absorption_at_10_per_μm_eV": 5.78, "direct_absorption_at_589_nm_per_μm": 0, "efficiency_of_an_ideal_solar_cell_0.5_μm_thick_by_direct_absorption_percent": 0.0}, "ground_state": {"method": "r²SCAN+rVV10", "program": "dft", "energy_above_hull_meV_per_atom": 0, "magnetic_order": "none"}, "notes_on_the_results": {"notes": ["Every transition is moved up by 0.56 eV, which makes the least direct gap 4.75 eV, as in HSE06. That is also its band gap.", "The transition across r²SCAN+rVV10's least direct gap, at Γ, is forbidden or nearly so: its Kane energy 2|p|²/m is under 0.01 eV. The first transition at that point whose mean Kane energy is 1 eV or more lies 0.19 eV higher.", "Some polarisation reaches 1 per μm at 4.95 eV, and at 5.66 eV all of them do, a spread of 0.71 eV. The first polarisation lies at 5° from a and the last at 12° from c, 82° apart.", "Up to 12 eV, the mean ε₂, smoothed by 0.1 eV, has a peak of 7.7 at 7.1 eV.", "Spin–orbit coupling, which is left out, narrows the least direct gap by 0.34 eV, and may move the onsets by as much.", "The onsets share the error of HSE06's gap. In our tests on crystals other than halides to which it gave 4 to 6 eV, HSE06 missed 14 measured band gaps by 0.4 eV on average, nearly always too narrow, and 28 edges of absorption by as much, either way.", "The remaining notes are on the crystal's structure and ground state.", "The crystal's strongest bonds, judged by their lengths, formed layers before its relaxation, and now form a three-dimensional network."]}, "run_times": {"this_property": ["HSE06 single point with band energies (12 atoms, 45 k-points, bands at 3 k-points): 33 s on 16 vCPUs (Intel Xeon).", "r²SCAN+rVV10 single point with independent-particle optics, 2 runs (12 atoms, 96 k-points): 58 s (1 k-point for the optics, 47 empty bands) and 9.0 min (65 empty bands, k·p interpolation between the k-points) on 4 vCPUs (Intel Xeon).", "Together these used 49 vCPU-minutes."]}}